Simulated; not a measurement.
{"formula": "Rb6MgBr8", "space_group": "Fm-3m", "property": "orbital make-up of the electronic states", "method": {"name": "r²SCAN+rVV10, with Löwdin's projections of the states", "program": "our DFT code", "known_error": "In our tests on 61 crystals, our DFT code and VASP agreed within 0.05 eV on a centre and 1 point on a share nine times in ten, but another choice of orbitals often changes a share by 10 to 60% of itself, and typically moves a centre by 0.1 eV, or by 0.3 for an early metal's d and 0.7 for a metal's p."}, "notes": ["Our DFT code projects the states on free atoms' orbitals, made orthogonal by Löwdin's method, and our own script averages over energy, so counts and shares are approximate.", "A shell's centre is the mean energy of the middle 80% of its filled states, over all its element's atoms, and its marks are the means around their 10% and 90% points. Its count includes its share of the bonds, so a formally empty shell has one too.", "Energies are from the valence-band top, and states are counted down to −17 eV. A shell may have gaps between its marks, so its centre is a mean and needn't be a level. Weight in a distant band can pull a mark far out, and the centre too.", "The shares of the highest filled and the lowest empty state are means over any states that are degenerate with them. Those within 0.3 eV can differ, since a flatter band nearby can outweigh that state.", "These states are calculated without spin–orbit coupling, which would split Br 4p and Rb 4p.", "The remaining notes are on the crystal's structure and ground state.", "The gap of a halide in r²SCAN+rVV10 is typically 25 to 35% too narrow, by our tests."], "caution": "Some of these results are doubtful; see the notes after them.", "structure": {"cell": {"a": 13.46}, "sites": [["Rb", "24d", 0, 0.25, 0.25], ["Mg", "4a", 0, 0, 0], ["Br", "8c", 0.25, 0.25, 0.25], ["Br", "24e", 0.2033, 0, 0]], "relaxed_in": "r²SCAN+rVV10", "starting_structure": "a calculated one, made by putting other elements into a structure from the Materials Project or the Crystallography Open Database and relaxing it with the learned potential PET-OMat"}, "values": {"filled_shells": {"Rb 4p": {"electrons_per_atom": 6.0, "centre_eV": -8.9, "lower_mark_eV": -9.0, "upper_mark_eV": -8.8}, "Br 4p": {"electrons_per_atom": 5.8, "centre_eV": -0.65, "lower_mark_eV": -1.5, "upper_mark_eV": -0.1}}, "shares_within_0.3_eV_of_the_valence_band_top_percent": {"Br 4p": 98, "the rest": 2}, "shares_within_0.3_eV_of_the_conduction_band_bottom_percent": {"Br 4p": 3, "the rest": 97}, "shares_of_the_highest_filled_state_percent": {"Br 4p": 99, "the rest": 1}, "shares_of_the_lowest_empty_state_percent": {"Br 4p": 1, "the rest": 99}}, "ground_state": {"method": "r²SCAN+rVV10", "program": "our DFT code", "energy_above_hull_meV_per_atom": 37, "magnetic_order": "none"}, "notes_on_the_results": {"notes": ["The highest energy at which Rb 4p holds most of the states is −8.77 eV, and the next band begins 6.35 eV above that.", "The rest of the states lies in shells that aren't named, such as most elements' outer s, or in no orbital, as between the atoms. At the conduction-band bottom it is so large that the named shells are a poor description. Most metals' empty p shells aren't projected on, so their neighbours' counts and shares take in part of that weight."]}, "run_times": {"this_property": ["Our DFT code, r²SCAN+rVV10 single point with density of states (15 atoms, 4×4×4 k-mesh, 7×7×7 k-mesh for the density of states): 22 s on 16 vCPUs (Intel Xeon)."]}}